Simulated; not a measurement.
{"formula": "C4H12Cl4Se2Te", "space_group": "P2_1/c", "property": "refractive index and optical absorption", "method": {"name": "r²SCAN+rVV10 by independent particles, moved to HSE06's gap, without excitons, local fields, phonons or spin–orbit coupling", "program": "dft", "known_error": "In our tests on three crystals of molecules or rare-gas atoms the refractive index was 6 to 9% too high, partly because their relaxed cells are denser than the measured ones."}, "notes": ["If p, d or f levels of Te form a band edge, spin–orbit coupling mixes them, which can shrink the spread between polarisations.", "The onsets rest on HSE06's gap, which is too narrow in such crystals, and leave out excitons, which lower a real edge and so take back much of that error, or reverse it. In our two tests, that gap lay 0.3 and 0.4 eV above the measured edge of absorption.", "Coordinates of k are in the reciprocal axes of the conventional cell.", "The remaining notes are on the crystal's structure and ground state.", "With spin–orbit coupling a gap in r²SCAN+rVV10 is usually too narrow, so it needn't be nearer the real one than the gap without."], "caution": "Some of these results are doubtful; see the notes after them.", "structure": {"cell": {"a": 6.375, "b": 13.092, "c": 8.559, "beta": 115.63}, "sites": [["C", "4e", 0.1262, 0.231, 0.635], ["C", "4e", 0.4712, 0.1287, 0.372], ["H", "4e", 0.0092, 0.2356, 0.1834], ["H", "4e", 0.0289, 0.2024, 0.5039], ["H", "4e", 0.2327, 0.1705, 0.7191], ["H", "4e", 0.33, 0.1108, 0.4066], ["H", "4e", 0.4163, 0.5631, 0.1095], ["H", "4e", 0.4293, 0.6948, 0.0574], ["Te", "2a", 0, 0, 0], ["Se", "4e", 0.3392, 0.1644, 0.1276], ["Cl", "4e", 0.1167, 0.536, 0.2575], ["Cl", "4e", 0.2989, 0.6266, 0.6931]], "relaxed_in": "r²SCAN+rVV10", "starting_structure": "a measured one from the Crystallography Open Database"}, "values": {"refractive_index_at_long_wavelengths": 2.18, "electronic_permittivity": 4.75, "refractive_index_at_589_nm": 2.6, "refractive_index_at_589_nm_by_polarisation": {"at 14° from c": 2.09, "at 39° from a": 2.78, "along b": 2.88}, "birefringence_at_long_wavelengths": 0.312, "birefringence_at_589_nm": 0.794, "abbe_number": null, "onset_of_direct_absorption_at_1_per_μm_eV": 2.36, "onset_above_band_gap_eV": 0.05, "onset_of_direct_absorption_at_10_per_μm_eV": 2.43, "direct_absorption_at_589_nm_per_μm": 0, "efficiency_of_an_ideal_solar_cell_0.5_μm_thick_by_direct_absorption_percent": 13.9}, "ground_state": {"method": "r²SCAN+rVV10", "program": "dft", "energy_above_hull_meV_per_atom": 27, "magnetic_order": "none"}, "notes_on_the_results": {"notes": ["Every transition is moved up by 0.41 eV, which makes the least direct gap 2.36 eV, as in HSE06. The band gap in HSE06 is 2.31 eV, and without phonons nothing is absorbed between the two.", "The transition across r²SCAN+rVV10's least direct gap, at the zone-boundary point k = (0.5, 0, 0), is allowed: its Kane energy 2|p|²/m is 3.24 eV, as a mean over polarisations. That is summed over the 2 transitions within about 0.03 eV of the lowest.", "Some polarisation reaches 1 per μm at 2.36 eV, and at 3.49 eV all of them do, a spread of 1.13 eV. The first polarisation lies at 38° from a and the last at 43° from a, 5° apart. In between, the strongest absorption falls back to 0.01 per μm, at 3.30 eV.", "Up to 9 eV, the mean ε₂, smoothed by 0.1 eV, has 5 peaks, of which the lowest in energy and the most prominent are 9.2 at 2.7 eV, 3.2 at 4.0 eV, 4.9 at 5.1 eV and 6.1 at 6.2 eV.", "The mean index rises by 0.8607 from 656 to 486 nm, for an Abbe number of 1.9, which doesn't count, since the crystal absorbs at or near those wavelengths.", "Sunlight (AM1.5G) offers 8.8 mA/cm² above the band gap of 2.31 eV, of which a film 500 nm thick on a mirror, with no reflection at its front, absorbs 7.5 by direct transitions. With only the radiative loss of a perfect absorber with that gap, a film's efficiency would be 13.9%.", "Spin–orbit coupling, which is left out, narrows the least direct gap by 0.22 eV, and may move the onsets by as much.", "The remaining notes are on the crystal's structure and ground state.", "In our tests on crystals of molecules, so narrow a gap in r²SCAN+rVV10 was typically 25 to 40% narrower than HSE06's, which may itself be too narrow."]}, "run_times": {"this_property": ["HSE06 single point with band energies (46 atoms, 18 k-points, bands at 10 k-points): 60 s on 32 vCPUs (Intel Xeon).", "r²SCAN+rVV10 single point with independent-particle optics (46 atoms, 40 k-points, 241 bands, k·p interpolation between the k-points): 1.9 min on 16 vCPUs (Intel Xeon).", "r²SCAN+rVV10 single point with independent-particle optics (46 atoms, 40 k-points, 1 k-point for the optics, 65 empty bands): 34 s on 16 vCPUs (Intel Xeon).", "Together these used 71 vCPU-minutes."]}}